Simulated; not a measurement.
{"formula": "Ni2RhPt8", "space_group": "C2/m", "property": "electric field gradients and quadrupole couplings", "method": {"name": "r²SCAN", "program": "our DFT code", "known_error": "These runs use our DFT code's usual PAW data, as the ground state did."}, "notes": ["The gradients are for atoms at rest. Vzz is the tensor's principal value of largest size. A coupling is the size of eQVzz/h, for the isotope's tabulated quadrupole moment Q (Stone, IAEA, INDC(NDS)-0833, 2021). A site's number counts its element's sites in the structure's order.", "Spin–orbit coupling is left out, which can move the gradients at and beside Pt. In our tests it moved some heavy elements' by next to nothing, and Bi's in Bi₂Se₃ by over half.", "The gradients are those of the magnetic state, whose order, uneven filling of the orbitals or slight distortion can give a site a gradient or an asymmetry that the structure's symmetry forbids. Where it makes a site's atoms differ, the largest is given. An NQR line leaves out the hyperfine field of that order, which would split it.", "The remaining notes are on the crystal's structure and ground state.", "The magnetic orders were compared without spin–orbit coupling, which is strong on Rh, and can change which is lowest.", "r²SCAN can give a metal moments that are too large, or that the real one lacks, and can choose the wrong order."], "caution": "Some of these results are doubtful; see the notes after them.", "values": {"sites": {"Ni": {"Vzz_1e21_V_per_m2": 3.77, "asymmetry": 0.59, "isotope": "61Ni", "quadrupole_coupling_size_MHz": 14.8, "highest_NQR_line_MHz": 7.8}, "Rh": {"Vzz_1e21_V_per_m2": 0.8, "asymmetry": 0.89}, "Pt1": {"Vzz_1e21_V_per_m2": 2.28, "asymmetry": 0.17, "Vzz_axis": "at 36° to its shortest bond (to Ni)"}, "Pt2": {"Vzz_1e21_V_per_m2": -0.77, "asymmetry": 0.76, "Vzz_axis": "at 36° to its shortest bond (to Ni)"}, "Pt3": {"Vzz_1e21_V_per_m2": -1.59, "asymmetry": 0.12, "Vzz_axis": "at 62° to its shortest bond (to Ni)"}, "Pt4": {"Vzz_1e21_V_per_m2": -0.89, "asymmetry": 0.34, "Vzz_axis": "at 25° to its shortest bond (to Ni)"}}}, "structure": {"cell": {"a": 13.901, "b": 3.873, "c": 6.154, "beta": 105.91}, "sites": [["Ni", "4i", 0.2739, 0, 0.3647], ["Rh", "2a", 0, 0, 0], ["Pt", "4i", 0.0987, 0, 0.4561], ["Pt", "4i", 0.1823, 0, 0.9161], ["Pt", "4i", 0.3591, 0, 0.8056], ["Pt", "4i", 0.4513, 0, 0.2734]], "relaxed_in": "r²SCAN", "starting_structure": "a calculated one from the Alexandria database"}, "ground_state": {"method": "r²SCAN", "program": "our DFT code", "energy_above_hull_meV_per_atom": 18, "magnetic_order": "ferromagnetic"}, "notes_on_the_results": {"notes": ["At Pt2, a coarser mesh of k-points changes the gradient by 22%.", "At Pt4, a coarser mesh of k-points changes the gradient by 9%.", "By Löwdin's projections in our DFT code, Pt1's d orbitals hold 8.97 electrons, and dxy + dx²−y² − (dxz + dyz)/2 − dz² is −0.08, with z along the axis of Vzz; Pt3's d orbitals hold 8.96 electrons, and dxy + dx²−y² − (dxz + dyz)/2 − dz² is +0.04, with z along the axis of Vzz; Pt4's d orbitals hold 8.95 electrons, and dxy + dx²−y² − (dxz + dyz)/2 − dz² is −0.02, with z along the axis of Vzz. These counts move charge from anions to cations, so they compare only between sites with like neighbours, and to about 0.03 electron. A positive imbalance makes Vzz more positive, but uneven p orbitals, which aren't counted, often outweigh it.", "The gradient at Pt1, Pt2, Pt3 and Pt4 is what is left of large parts that cancel.", "The gradient at Ni is less sure than the known error says. In our repeats of gradients over 0.3 × 10²¹ V/m² that passed our other checks, our DFT code's and VASP's sizes differed by over a quarter at 17 of 48 sites of Ni, against 4% of the sites of most other elements.", "At Ni and Rh, a coarser mesh of k-points may change the gradient by up to a quarter, or by 0.04 × 10²¹ V/m² where it is small.", "We haven't compared a gradient at Pt1, Pt2, Pt3 and Pt4 with measurement, so the known error doesn't cover it.", "Where the asymmetry is near 1, Vzz's sign and axis say little."]}, "run_times": {"this_property": ["Our DFT code, r²SCAN single point with electric field gradients (11 atoms, 1,280 k-points, spin-polarised): 2.6 min on 16 vCPUs (Intel Xeon).", "Our DFT code, r²SCAN single point with electric field gradients on a coarser k-mesh as a check (11 atoms, 600 k-points, spin-polarised): 3.9 min on 16 vCPUs (Intel Xeon).", "Our DFT code, r²SCAN single point, with its SCF unconverged (11 atoms, 600 k-points, spin-polarised): 6.3 min on 16 vCPUs (Intel Xeon).", "Our DFT code, r²SCAN single point (11 atoms, 600 k-points, spin-polarised): 4.2 min on 32 vCPUs (Intel Xeon).", "Together these used 5.7 vCPU-hours."]}}